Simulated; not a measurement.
{"formula": "Mg3HgO4", "space_group": "Cmmm", "property": "point defect", "of": {"defect": "Mg on Hg's site"}, "method": {"name": "r²SCAN supercell at one k-point, searched from several starting structures in PBEsol, relaxed in VASP, given its energies by single points in our DFT code, corrected for its size, and set against HSE06's band edges", "program": "VASP 6.6.1 for the supercells' structures, with our DFT code for their energies, our DFT code for the band edges and the permittivity, and pydefect 0.10.1 for the correction", "known_error": "This sort of defect wasn't checked systematically, but donors' levels deeper than 0.1 eV were 0.4 eV from measured ones on average, and anion vacancies' 0.6 eV; formation energies were 0.5 eV off for Schottky and Frenkel pairs, nearly all in halides, and a like calculation of neutral oxygen vacancies was 0.8 eV off. All those tests but the oxygen vacancies' had VASP's energies for the supercells, and not our DFT code's. The cells weren't relaxed again in our DFT code, which would usually change the energies only slightly."}, "notes": ["Charges from +2 to −2 were calculated, in a supercell of 96 atoms whose images lie 10.8 Å apart. There, at one mean-value k-point, away from Γ, VASP relaxed 17 defect structures with PBEsol, and then, with r²SCAN, the best at each charge that the defect held. A relaxation stops, often at its first step in the second functional, once it is predicted to gain under 4 meV more in the first or 8 meV in the second, and that gain is counted. One that runs out of steps may have up to 50 meV left. The size correction (after Kumagai and Oba) uses a static permittivity of 18 to 22 by axis.", "An electron that might trap itself beside it wasn't sought. Only the nearest neighbours are listed, so longer bonds may be left out.", "The remaining notes are on the crystal's structure and ground state.", "The gap in r²SCAN is typically 20 to 30% too narrow, by our tests."], "caution": "Some of these results are doubtful; see the notes after them.", "structure": {"cell": {"a": 6.297, "b": 8.805, "c": 3.1}, "sites": [["Mg", "2a", 0, 0, 0], ["Mg", "4f", 0.25, 0.25, 0.5], ["Hg", "2b", 0.5, 0, 0], ["O", "4h", 0.2184, 0, 0.5], ["O", "4i", 0, 0.2371, 0]], "relaxed_in": "r²SCAN", "starting_structure": "a guess, made by putting other elements into a known structure and scaling its cell"}, "values": {"host_band_gap_eV": 2.15, "stable_charges": [0], "transition_levels": [], "formation_energy_with_fermi_level_at_valence_band_top_eV": {"0": -0.9}, "formation_energy_with_fermi_level_in_mid_gap_eV": -0.9, "growth_for_these_energies": {"chemical_potentials_from_elements_at_0_K_eV": {"Mg": -5.13, "Hg": 0.0}, "in_equilibrium_with": ["the phases into which the crystal would decompose, in its place", "elemental Hg", "solid MgO from the Materials Project", "solid MgHgO₂ (structure by analogy)"]}}, "ground_state": {"method": "r²SCAN", "program": "our DFT code", "energy_above_hull_meV_per_atom": 171, "magnetic_order": "none"}, "notes_on_the_results": {"notes": ["Its formation energy is below zero at every Fermi level, so either the crystal takes up this defect in bulk, or a competing phase that would limit it isn't listed.", "Aligned by the mean electrostatic potential, HSE06's valence-band top lies 0.74 eV below r²SCAN's, and its conduction-band bottom 0.17 eV above r²SCAN's, whose gap is 1.23 eV with the supercell's settings. These values leave out spin–orbit coupling, which narrows the ground state's gap by 0.05 eV. Unless it is said below, a deep level stays put while those edges move, so its depth changes by that edge's shift.", "The formation energies and levels are from single points in our DFT code with r²SCAN, at the same k-point, on the structures that VASP relaxed: the perfect cell's and the defect's at charges of +2 and 0, and also as the trapped hole distorts it. The elements' energies are our DFT code's too, as the chemical potentials are. The structures, the spins, the orbitals that decide which states count and the relaxation that follows a capture are VASP's. So are r²SCAN's own gap and band edges above, and the energy by which the perfect crystal traps a carrier, which therefore compares only roughly with the energies here.", "At a charge of 0, it has 6 O at 2.15 to 2.18 Å, where Hg had 6 O at 2.31 to 2.35 Å. At a charge of +1 the defect has the localised hole. 34% of its orbital is on one Hg, with 55% in all on four O nearby. The Hg's 6 bonds to O, of 2.32 to 2.36 Å, change by between −0.13 and +0.03 Å.", "By these energies the crystal can't form from O₂ at 1000 K and 1 bar (−1.10 eV for O), so, of the growths that its competing phases allow, the one that needs the least of that gas is taken, whether or not it is the best. These energies put the crystal 171 meV per atom above its competing phases of other formulas, so it is taken as level with them, which narrows the chemical potentials' range or fixes them.", "The following capture's numbers are only for information, and aren't settled, since the energy of one of its two charges isn't. At a charge of +1 the defect can capture an electron from the conduction-band bottom, which frees 1.65 eV. The atoms then move, by 1.7 amu^½ Å in mass-weighted distance, and give 0.98 eV to phonons, so the emission peaks at 0.67 eV. Of that relaxation, 0.36 eV is the correction for the cell's size, mostly for the ions' polarisation beyond it. The motion and its forces are only those within the cell. By the forces that set off that motion, the phonons' mean energy is 66 meV, and so the Huang–Rhys factor is 15. That makes the band 0.60 eV wide at half its height in the cold, and 0.65 eV at 300 K. The two states' parabolas cross 0.11 eV up, which is the classical barrier to capture without light. Any error in HSE06's gap passes into these energies.", "A hole traps itself beside it by 0.45 eV, and in the perfect crystal by 0.34 eV, both by VASP, so the defect hardly binds it, and the energy and levels at a charge of +1 aren't counted.", "These numbers aren't settled, and are only for information. With the Fermi level at the valence-band top, the formation energy came out at 0.95 eV at a charge of +2 and −1.39 eV at +1. A localised carrier's energy is from an orbital of the distorted cell without it, and moves with its band edge from r²SCAN to HSE06. Counted from the valence-band top, the runs put the level (+1/0) at 0.49 eV.", "No growth is in equilibrium with so unstable a crystal. Its own atoms' chemical potentials are on average 0.17 eV higher than those that are used, and one element's may be many times that, which would shift the formation energies, but not the levels."]}, "run_times": {"this_property": ["Our DFT code, r²SCAN single point, 5 runs: from 4 s (8 atoms, 120 k-points) to 56 s (96 atoms, 1 k-point) on 4 vCPUs, summing to 3.4 min.", "Our DFT code, HSE06 single point with band energies (8 atoms, 225 k-points, bands at 4 k-points): 50 s on 16 vCPUs (AMD EPYC).", "Our DFT code, r²SCAN single point with band energies, 2 runs (8 atoms, 250 k-points): 4 s (bands at 4 k-points) and 8 s (bands at 22 k-points) on 4 vCPUs.", "Our DFT code, r²SCAN DFPT Γ-point phonons, permittivity and Born charges with their ground state (8 atoms, 180 k-points, further k-points of its own for the field's response): 21 s on 16 vCPUs (AMD EPYC).", "pydefect, finite-size charge corrections, 19 runs: 2 to 4 s each on 4 vCPUs (AMD EPYC), summing to 46 s.", "Its runs, timed or not, include those on the perfect crystal, and any on an element, but not those behind its hull of competing phases."]}}